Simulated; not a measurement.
{"formula": "Tl2Sc2HfTe6", "space_group": "C2/m", "property": "Bader charges", "method": {"name": "r²SCAN+rVV10, with Bader's analysis of the density", "program": "our DFT code", "known_error": "In our tests on over 100 crystals, our DFT code's and VASP's mean charges of an element differed by 0.01 e in the median, and by about 0.3 e at most, in perchlorates, where our DFT code's match a calculation with all the electrons."}, "notes": ["A Bader charge is not an oxidation state: in a salt it's usually smaller, and in an alloy it also counts how the atoms share the space.", "Our own script averages the atoms' charges, and gives any maximum of the density on a bond between two like atoms of a non-metal or metalloid to those atoms.", "The values leave out spin–orbit coupling.", "The remaining notes are on the crystal's structure and ground state.", "Without spin–orbit coupling, a narrow gap in r²SCAN+rVV10 of a compound of Sb, Te, Hg or Tl can be too wide as well as too narrow.", "With spin–orbit coupling a gap in r²SCAN+rVV10 is usually too narrow, so it needn't be nearer the real one than the gap without."], "values": {"mean_charges_e": {"Tl": 0.52, "Sc": 1.69, "Hf": 1.87, "Te": -1.05}, "mean_basin_volumes_Å3": {"Tl": 31.8, "Sc": 11.9, "Hf": 15.1, "Te": 42.4}}, "structure": {"cell": {"a": 7.162, "b": 12.444, "c": 8.467, "beta": 106.65}, "sites": [["Tl", "4g", 0, 0.1657, 0], ["Sc", "4h", 0, 0.3306, 0.5], ["Hf", "2c", 0, 0, 0.5], ["Te", "4i", 0.2634, 0, 0.2946], ["Te", "8j", 0.2368, 0.1626, 0.707]], "relaxed_in": "r²SCAN+rVV10", "starting_structure": "a calculated one from the Alexandria database"}, "ground_state": {"method": "r²SCAN+rVV10", "program": "our DFT code", "energy_above_hull_meV_per_atom": 16, "magnetic_order": "none"}, "run_times": {"this_property": ["Our DFT code, r²SCAN+rVV10 single point with Bader charges (11 atoms, 108 k-points): 14 s on 16 vCPUs (Intel Xeon)."]}}